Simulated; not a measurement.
{"formula": "CsCeSeF2", "space_group": "Cmcm", "property": "Bader charges", "method": {"name": "r²SCAN+rVV10, with Bader's analysis of the density", "program": "our DFT code", "known_error": "In our tests on over 100 crystals, our DFT code's and VASP's mean charges of an element differed by 0.01 e in the median, and by about 0.3 e at most, in perchlorates, where our DFT code's match a calculation with all the electrons."}, "notes": ["A Bader charge is not an oxidation state: in a salt it's usually smaller, and in an alloy it also counts how the atoms share the space.", "Our own script averages the atoms' charges, and gives any maximum of the density on a bond between two like atoms of a non-metal or metalloid to those atoms.", "Electrons between the atoms, as in an electride, count as an atom's unless the density has a maximum there.", "The remaining notes are on the crystal's structure and ground state.", "r²SCAN leaves the 4f electron of trivalent Ce at the Fermi level, which can make an insulator a metal. A partly filled 4f shell has several states in r²SCAN, and a calculation can end in one that is up to 0.1 eV per atom above the lowest.", "Without a U, r²SCAN+rVV10 can turn an insulating oxide or halide with moments into a metal.", "r²SCAN+rVV10 can give a metal moments that are too large, or that the real one lacks, and can choose the wrong order."], "caution": "The crystal's structure or ground state is in some doubt; see the notes after the results.", "structure": {"cell": {"a": 4.269, "b": 14.596, "c": 8.456}, "sites": [["Cs", "4c", 0, 0.2639, 0.25], ["Ce", "4a", 0, 0, 0], ["Se", "4c", 0, 0.5302, 0.25], ["F", "8f", 0, 0.1485, 0.5487]], "relaxed_in": "r²SCAN+rVV10", "starting_structure": "a calculated one from the Alexandria database"}, "values": {"mean_charges_e": {"Cs": 0.89, "Ce": 2.01, "Se": -1.29, "F": -0.8}, "mean_basin_volumes_Å3": {"Cs": 35.9, "Ce": 20.4, "Se": 39.8, "F": 17.6}}, "ground_state": {"method": "r²SCAN+rVV10", "program": "our DFT code", "energy_above_hull_meV_per_atom": 68, "magnetic_order": "ferromagnetic", "kind_of_order_is_decided_in_this_method": false}, "notes_on_the_results": {"notes": ["The remaining notes are on the crystal's structure and ground state.", "The magnetic order is undecided, since the lowest states are too close to rank with confidence."]}, "run_times": {"this_property": ["Our DFT code, r²SCAN+rVV10 single point with Bader charges (10 atoms, 384 k-points, spin-polarised): 1.8 min on 16 vCPUs (Intel Xeon)."]}}